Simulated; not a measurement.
{"formula": "Ca2Cu15Ga2", "space_group": "R-3m", "property": "electric field gradients and quadrupole couplings", "method": {"name": "r²SCAN", "program": "dft", "known_error": "In our tests on 74 crystals, 83 quadrupole couplings of various elements lay typically 10% from the measured ones, and within 25% four times in five, though small ones can be far off."}, "notes": ["The gradients are for atoms at rest. Vzz is the tensor's principal value of largest size. A coupling is the size of eQVzz/h, for the isotope's tabulated quadrupole moment Q (Stone, IAEA, INDC(NDS)-0833, 2021). A site's number counts its element's sites in the structure's order."], "caution": "Some of these results are doubtful; see the notes after them.", "structure": {"cell": {"a": 8.55, "c": 12.468}, "sites": [["Ca", "6c", 0, 0, 0.3481], ["Cu", "9d", 0.5, 0, 0.5], ["Cu", "18f", 0.2987, 0, 0], ["Cu", "18h", 0.1652, 0.8348, 0.1785], ["Ga", "6c", 0, 0, 0.1019]], "relaxed_in": "r²SCAN", "starting_structure": "a calculated one from the Alexandria database"}, "values": {"sites": {"Ca": {"Vzz_1e21_V_per_m2": 0.77, "asymmetry": 0.0, "isotope": "43Ca", "quadrupole_coupling_size_MHz": 0.761, "highest_NQR_line_MHz": 0.163}, "Cu1": {"Vzz_1e21_V_per_m2": -3.27, "asymmetry": 0.7, "Vzz_axis": "at right angles to c", "isotope": "63Cu", "quadrupole_coupling_size_MHz": 17.4, "highest_NQR_line_MHz": 9.38}, "Cu2": {"Vzz_1e21_V_per_m2": -3.95, "asymmetry": 0.05, "Vzz_axis": "at 26° to its shortest bond (to Cu)", "isotope": "63Cu", "quadrupole_coupling_size_MHz": 21.0, "highest_NQR_line_MHz": 10.5}, "Cu3": {"Vzz_1e21_V_per_m2": -4.44, "asymmetry": 0.49, "Vzz_axis": "at right angles to c", "isotope": "63Cu", "quadrupole_coupling_size_MHz": 23.6, "highest_NQR_line_MHz": 12.3}, "Ga": {"Vzz_1e21_V_per_m2": -2.26, "asymmetry": 0.0, "isotope": "69Ga", "quadrupole_coupling_size_MHz": 9.33, "highest_NQR_line_MHz": 4.67}}}, "ground_state": {"method": "r²SCAN", "program": "dft", "energy_above_hull_meV_per_atom": 37, "magnetic_order": "none"}, "notes_on_the_results": {"notes": ["By Löwdin's projections, Cu1's d orbitals hold 9.76 electrons, and dxy + dx²−y² − (dxz + dyz)/2 − dz² is 0.00, with z along the axis of Vzz; Cu2's d orbitals hold 9.78 electrons, and dxy + dx²−y² − (dxz + dyz)/2 − dz² is +0.01, with z along the axis of Vzz; Cu3's d orbitals hold 9.77 electrons, and dxy + dx²−y² − (dxz + dyz)/2 − dz² is +0.01, with z along the axis of Vzz. These counts move charge from anions to cations, so they compare only between sites with like neighbours, and to about 0.03 electron. A positive imbalance makes Vzz more positive, but uneven p orbitals, which aren't counted, often outweigh it.", "At Ca and Ga, a coarser mesh of k-points may change the gradient by up to a quarter, or by 0.04 × 10²¹ V/m² where it is small."]}, "run_times": {"this_property": ["r²SCAN single point with electric field gradients, 2 runs (19 atoms): 25 s (400 k-points) and 36 s (864 k-points) on 16 vCPUs (Intel Xeon).", "r²SCAN single point (19 atoms, 400 k-points): 34 s on 16 vCPUs (Intel Xeon).", "Together these used 25 vCPU-minutes."]}}